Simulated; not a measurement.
{"formula": "Eu5Si3H", "space_group": "I422", "property": "Raman spectrum", "method": {"name": "harmonic modes at Γ, from force constants by displacements in r²SCAN", "program": "The DFT code, with our own scripts for the modes and their symmetries", "known_error": "In our tests on 8 metals, half of 23 measured Raman lines were met within 2.1%, but three were 13 to 15% off."}, "notes": ["Only a few kinds of bond are examined in naming a mode's motion, so it may also stretch others.", "The lines' areas aren't calculated.", "Scattering by magnons is left out.", "The k-points can move a metal's low modes far: in our tests a denser mesh raised one by half in one metal, and made a large imaginary one real in another.", "Wavevectors q are in the reciprocal axes of the conventional cell.", "The remaining notes are on the crystal's structure and ground state.", "r²SCAN can make the volume of a compound of divalent Eu 5% too small.", "r²SCAN puts europium's filled 4f states too high, which often closes a gap.", "r²SCAN can choose the wrong magnetic order in a metal."], "caution": "Some of these results are doubtful; see the notes after them.", "structure": {"cell": {"a": 7.859, "c": 14.661}, "sites": [["Eu", "4e", 0, 0, 0.2431], ["Eu", "16k", 0.1704, 0.3271, 0.3992], ["Si", "2a", 0, 0, 0], ["Si", "2b", 0, 0, 0.5], ["Si", "8j", 0.1088, 0.6088, 0.25], ["H", "4c", 0, 0.5, 0]], "relaxed_in": "r²SCAN", "starting_structure": "a calculated one from the Materials Project"}, "values": {"lines_allowed_by_symmetry": 29, "strongest_line_cm-1": null, "strongest_line_percent_of_area": null, "strongest_line_efficiency_1e-9_per_cm_per_sr": null, "total_efficiency_1e-9_per_cm_per_sr": null, "lines": [{"frequency_cm-1": 30, "symmetry": "A1", "kinetic_energy_and_motion": "Eu 100%"}, {"frequency_cm-1": 61, "symmetry": "E", "kinetic_energy_and_motion": "Eu 99%"}, {"frequency_cm-1": 63, "symmetry": "E", "kinetic_energy_and_motion": "Eu 99%; bends Eu₄H groups"}, {"frequency_cm-1": 67, "symmetry": "B1", "kinetic_energy_and_motion": "Eu 94%; bends Eu₄H groups"}, {"frequency_cm-1": 69, "symmetry": "B1", "kinetic_energy_and_motion": "Eu 98%; bends Eu₄H groups"}, {"frequency_cm-1": 70, "symmetry": "E", "kinetic_energy_and_motion": "Eu 99%; turns Eu₄H groups"}, {"frequency_cm-1": 71, "symmetry": "B2", "kinetic_energy_and_motion": "Eu 100%; turns Eu₄H groups"}, {"frequency_cm-1": 75, "symmetry": "B2", "kinetic_energy_and_motion": "Eu 100%; shifts Eu₄H groups"}, {"frequency_cm-1": 76, "symmetry": "E", "kinetic_energy_and_motion": "Eu 99%"}, {"frequency_cm-1": 85, "symmetry": "E", "kinetic_energy_and_motion": "Eu 97%"}, {"frequency_cm-1": 92, "symmetry": "A1", "kinetic_energy_and_motion": "Eu 100%; stretches Eu–H symmetrically"}, {"frequency_cm-1": 101, "symmetry": "E", "kinetic_energy_and_motion": "Eu 99%"}, {"frequency_cm-1": 101, "symmetry": "B1", "kinetic_energy_and_motion": "Eu 99%; stretches Eu–H symmetrically"}, {"frequency_cm-1": 103, "symmetry": "E", "kinetic_energy_and_motion": "Eu 97%"}, {"frequency_cm-1": 106, "symmetry": "B2", "kinetic_energy_and_motion": "Eu 100%; bends Eu₄H groups"}, {"frequency_cm-1": 108, "symmetry": "A1", "kinetic_energy_and_motion": "Eu 100%; bends Eu₄H groups"}, {"frequency_cm-1": 110, "symmetry": "A1", "kinetic_energy_and_motion": "Eu 100%; bends Eu₄H groups"}, {"frequency_cm-1": 176, "symmetry": "E", "kinetic_energy_and_motion": "Si 93%; shifts Si₂ groups"}, {"frequency_cm-1": 189, "symmetry": "E", "kinetic_energy_and_motion": "Si 97%; stretches Eu–Si"}, {"frequency_cm-1": 194, "symmetry": "E", "kinetic_energy_and_motion": "Si 98%; stretches Eu–Si"}, {"frequency_cm-1": 195, "symmetry": "B1", "kinetic_energy_and_motion": "Si 92%; shifts Si₂ groups"}, {"frequency_cm-1": 211, "symmetry": "E", "kinetic_energy_and_motion": "Si 96%; shifts Si₂ groups"}, {"frequency_cm-1": 212, "symmetry": "E", "kinetic_energy_and_motion": "Si 97%; stretches Eu–Si"}, {"frequency_cm-1": 219, "symmetry": "B1", "kinetic_energy_and_motion": "Si 100%; turns Si₂ groups"}, {"frequency_cm-1": 353, "symmetry": "B2", "kinetic_energy_and_motion": "Si 100%; stretches Si–Si"}, {"frequency_cm-1": 359, "symmetry": "A1", "kinetic_energy_and_motion": "Si 100%; stretches Si–Si"}, {"frequency_cm-1": 785, "symmetry": "E", "kinetic_energy_and_motion": "H 100%; stretches Eu–H antisymmetrically"}, {"frequency_cm-1": 794, "symmetry": "E", "kinetic_energy_and_motion": "H 100%; stretches Eu–H antisymmetrically"}, {"frequency_cm-1": 870, "symmetry": "B2", "kinetic_energy_and_motion": "H 100%; stretches Eu–H antisymmetrically"}], "optical_modes_by_where_symmetry_allows_them": {"Raman": "5A1 + 5B1 + 5B2", "infrared": "8A2", "Raman and infrared": "14E"}}, "ground_state": {"method": "r²SCAN", "program": "dft", "energy_above_hull_meV_per_atom": 1, "magnetic_order": "antiferromagnetic", "kind_of_order_is_decided_in_this_method": false}, "notes_on_the_results": {"notes": ["In r²SCAN the crystal has no gap, so any laser would be in resonance.", "Its harmonic spectrum, by frozen waves, leaves it unsettled whether any mode is imaginary. The lowest came out at 5i cm⁻¹ at the zone-boundary point q = (0, 0, 1).", "The remaining notes are on the crystal's structure and ground state.", "The crystal's relaxation began in space group I4/mcm with 18 atoms in the primitive cell, and didn't keep that symmetry.", "The magnetic order is undecided, since the lowest states are too close to rank with confidence."]}, "run_times": {"this_property": ["r²SCAN finite-difference Γ-point phonons with their ground state (36 atoms, 100 k-points, spin-polarised): 6.9 h on 16 vCPUs (Intel Xeon)."]}}